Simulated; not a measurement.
{"material": "amorphous SiO₂/largely crystalline HfO₂ with an oxide layer of 75% Ca and 25% W", "family": "dipole layers between amorphous silica and largely crystalline hafnia", "design": {"dopant": "W", "codopant": "Ca", "share": 75}, "added_cations_1e14_per_cm2": {"Ca": 5.44, "W": 1.81}, "method": "Learned potentials made this structure. NEP89 quenched the two films, and PET-MAD relaxed them, and then, with every mass set to 25 u, melted the middle of the stack at 5000 K, held it at 3200 K for 4.5 ps, cooled it to 1400 K in 9 ps and then to 100 K, and relaxed it. r²SCAN at 500 eV (PAW, Γ point, dipole correction) then relaxed it for up to 12 steps, towards 0.12 eV/Å. Atoms tagged 0 stayed where the potentials put them, and those tagged 2 moved as one body. The undoped stacks' and crystalline oxides' values were calculated beforehand in the DFT code, with the same PAW files. A threshold shift is the vacuum step of a blank, which is the same stack with a layer of HfO₂, less this stack's.", "check_against_measurements": "This method missed its check: for six elements, differences between mean shifts were 0.32 V off, where 0.25 was allowed and predicting no change gives 0.44. That supports a large change's direction, and not its size. The other quantities are unchecked. No measured shift was compared for Ca. No measured shift was compared for W.", "limits": "There is no silicon channel, gate metal or fixed charge, and the layer was put at the interface by hand. The potentials have no explicit long-range electrostatics. PET-MAD's energies favour large dipoles more than r²SCAN's do, so it probably exaggerates differences between layers. The slab's free faces can set its gap. The melt's height is fixed by an assumed volume for each oxide, which the added thickness mostly repeats.", "note": "This is one small glass. Its step scatters from glass to glass by 0.6 to 1.2 V, depending on the layer, so only the mean of many is a prediction. A state's shares are as the DFT code divides it among the atoms, and another division would give other shares.", "zero_of_the_shifts": "The blank only adds HfO₂ to HfO₂, which should shift nothing, yet its vacuum step lies 0.26 ± 0.05 V from that of the stack with no layer, for an unknown cause. So the zero of these shifts is unsure by about that much, and those from the blank were mostly more negative than the measured ones.", "threshold_shift_of_all_cells_V": {"mean": -0.67, "standard_error": 0.084, "cells": 128, "mean_from_the_stack_with_no_layer": -0.406}, "r2SCAN": {"vacuum_step_hafnia_less_silica_eV": -2.916, "slab_gap_eV": 2.788, "highest_filled_state_shares": {"O": 0.95, "Si": 0.04, "Hf": 0.0, "Ca": 0.01, "W": 0.0}, "lowest_empty_state_shares": {"O": 0.4, "Si": 0.0, "Hf": 0.6, "Ca": 0.0, "W": 0.0}, "threshold_shift_V": 0.988, "largest_force_left_eV_per_angstrom": 0.12, "dopants": {"Ca": {"effective_coordination_number": 4.9, "oxygen_bond_angstrom": 2.364, "share_of_its_oxygens_on_Si": 0.54, "share_of_its_oxygens_on_Hf": 0.33}, "W": {"effective_coordination_number": 3.96, "oxygen_bond_angstrom": 1.796, "share_of_its_oxygens_on_Si": 0.0, "share_of_its_oxygens_on_Hf": 0.5}}, "Si_O_Si_bridges": 42, "oxygens_on_one_Si": 12, "O_O_bonds": 0}, "structure_from_the_learned_potentials": {"cell_angstrom": [10.5, 10.5, 29.0], "elements": "O O O O Si O O Si Si Si O O Si O O O O Si Si O O O O O Si Si O Si O O O O O Si Si Si O Si Si Si Si O O O O O O Si O O O O O O O O O O Si Si Si O O Si O O Si O O O Si O O O O O Hf O O Hf O O O O Hf O O O O O O O Hf O Hf O Hf O O Hf O O Hf Hf Hf Hf O Hf Hf O O Hf O O Hf O O O O O O Hf Hf O Hf O O O O O Hf Hf Hf O O Hf O Hf O O Hf O O O Ca W O Ca O O Ca O O O O O Ca Ca Ca W O O O O", "tags": "10110100000110001001000101100101011111111000110110010101111011101001000121111222212212211111221112221112111221121212212121112112121222221221122211111111111111111111", "positions_angstrom": [[9.923, 2.188, 13.947], [8.428, 9.501, 7.36], [1.204, 2.649, 9.592], [3.088, 5.78, 17.783], [6.46, 1.243, 5.884], [2.652, 7.129, 9.982], [7.334, 5.438, 5.6], [0.918, 10.482, 6.398], [5.293, 10.36, 8.128], [8.407, 6.592, 6.059], [3.147, 2.494, 5.967], [6.773, 6.198, 12.252], [0.361, 5.386, 12.023], [2.041, 4.934, 5.937], [6.105, 4.55, 7.85], [6.341, 0.931, 7.476], [5.326, 10.12, 9.715], [0.314, 2.493, 8.21], [7.405, 8.448, 8.055], [2.085, 10.051, 9.927], [0.814, 1.424, 7.12], [8.409, 8.034, 5.228], [5.873, 8.886, 7.667], [4.917, 5.221, 10.056], [0.693, 5.272, 6.804], [6.744, 9.792, 10.543], [3.893, 0.698, 11.457], [3.574, 0.929, 6.012], [9.287, 2.164, 8.604], [4.992, 2.593, 9.564], [3.861, 0.274, 7.487], [3.836, 7.264, 12.528], [2.281, 0.068, 5.5], [0.697, 9.552, 9.219], [2.407, 7.765, 13.052], [7.934, 5.654, 13.175], [3.186, 3.167, 11.301], [1.194, 6.784, 9.528], [9.065, 1.325, 10.013], [8.51, 6.488, 15.878], [2.402, 0.033, 11.442], [7.872, 6.982, 7.551], [10.147, 10.115, 5.449], [5.003, 0.852, 5.214], [6.385, 9.34, 11.996], [0.225, 8.091, 9.663], [0.218, 3.897, 7.469], [4.516, 2.189, 11.1], [1.446, 1.289, 11.884], [9.927, 5.966, 6.034], [1.153, 6.205, 8.032], [0.39, 5.719, 10.47], [7.592, 0.254, 5.223], [8.089, 10.292, 17.757], [3.555, 4.084, 7.977], [7.599, 0.629, 10.276], [9.613, 5.256, 16.22], [5.624, 2.666, 12.153], [1.586, 2.766, 11.182], [6.264, 4.364, 6.218], [6.083, 4.988, 15.249], [10.077, 0.068, 9.744], [1.013, 3.916, 12.173], [4.898, 4.13, 8.891], [9.278, 2.225, 11.286], [6.743, 2.852, 5.769], [3.355, 4.049, 6.352], [9.336, 5.178, 12.545], [0.94, 9.397, 7.602], [4.732, 4.597, 5.663], [8.635, 9.6, 5.751], [7.382, 8.525, 9.676], [4.642, 9.563, 21.971], [8.424, 6.098, 18.299], [1.677, 3.489, 15.188], [8.286, 2.572, 18.072], [1.712, 9.185, 16.314], [7.411, 0.817, 23.731], [2.113, 9.561, 21.765], [0.871, 2.563, 23.353], [7.41, 7.819, 23.742], [6.979, 5.984, 16.209], [7.41, 4.312, 23.737], [4.967, 4.317, 23.779], [4.606, 0.848, 18.468], [4.967, 7.811, 23.782], [4.646, 2.565, 21.966], [5.577, 5.438, 18.826], [8.24, 4.276, 20.074], [6.06, 7.87, 19.852], [2.98, 4.294, 20.041], [1.115, 7.457, 17.036], [6.116, 2.564, 23.36], [9.889, 9.563, 21.974], [4.338, 4.152, 17.899], [0.228, 2.973, 18.912], [7.183, 2.438, 19.733], [4.969, 0.816, 23.782], [7.362, 6.072, 21.782], [6.114, 9.563, 23.363], [8.405, 6.793, 14.27], [0.33, 5.625, 18.824], [9.787, 0.999, 18.431], [0.865, 6.064, 23.356], [1.984, 2.451, 19.669], [1.896, 9.526, 19.602], [0.815, 7.886, 19.833], [3.528, 7.814, 22.251], [6.11, 6.064, 23.363], [0.786, 0.729, 19.819], [3.097, 2.391, 17.993], [8.775, 7.815, 22.264], [10.315, 1.892, 16.643], [7.36, 9.565, 21.778], [9.402, 4.323, 18.108], [4.644, 6.066, 21.963], [10.223, 4.317, 23.784], [8.562, 0.825, 20.104], [2.164, 7.817, 23.729], [6.016, 0.71, 19.988], [9.891, 6.067, 21.97], [2.114, 6.172, 19.579], [7.118, 9.543, 19.616], [3.286, 0.736, 20.08], [3.53, 4.315, 22.248], [3.292, 7.831, 19.995], [2.331, 7.998, 14.716], [2.117, 2.566, 21.765], [0.31, 9.712, 17.872], [2.164, 4.311, 23.722], [7.114, 6.207, 19.752], [3.532, 0.814, 22.248], [8.778, 4.316, 22.263], [10.224, 0.815, 23.782], [9.893, 2.567, 21.97], [0.869, 9.561, 23.355], [8.617, 8.01, 19.975], [8.781, 0.815, 22.26], [2.164, 0.812, 23.719], [1.498, 0.355, 15.134], [9.956, 7.543, 18.318], [2.114, 6.07, 21.769], [10.222, 7.812, 23.786], [7.366, 2.57, 21.776], [4.782, 4.9, 12.304], [0.689, 2.011, 15.097], [3.019, 9.664, 17.772], [4.674, 7.63, 18.075], [7.662, 0.661, 14.999], [8.953, 7.877, 16.555], [1.571, 5.807, 15.572], [2.118, 9.258, 12.428], [4.968, 5.794, 14.463], [1.226, 6.518, 12.928], [5.7, 9.629, 18.095], [5.431, 2.75, 18.883], [4.694, 7.433, 10.273], [5.834, 7.874, 13.554], [7.765, 2.151, 12.887], [6.794, 10.395, 16.306], [5.36, 3.937, 16.243], [7.236, 4.41, 14.126], [5.465, 1.096, 16.556], [6.111, 8.936, 15.587]]}, "structure_after_r2SCAN": {"cell_angstrom": [10.5, 10.5, 29.0], "elements": "O O O O Si O O Si Si Si O O Si O O O O Si Si O O O O O Si Si O Si O O O O O Si Si Si O Si Si Si Si O O O O O O Si O O O O O O O O O O Si Si Si O O Si O O Si O O O Si O O O O O Hf O O Hf O O O O Hf O O O O O O O Hf O Hf O Hf O O Hf O O Hf Hf Hf Hf O Hf Hf O O Hf O O Hf O O O O O O Hf Hf O Hf O O O O O Hf Hf Hf O O Hf O Hf O O Hf O O O Ca W O Ca O O Ca O O O O O Ca Ca Ca W O O O O", "tags": "10110100000110001001000101100101011111111000110110010101111011101001000121111222212212211111221112221112111221121212212121112112121222221221122211111111111111111111", "positions_angstrom": [[9.924, 2.161, 13.984], [8.428, 9.501, 7.36], [1.207, 2.628, 9.598], [3.472, 5.767, 17.618], [6.46, 1.243, 5.884], [2.638, 7.218, 9.949], [7.334, 5.438, 5.6], [0.918, 10.482, 6.398], [5.293, 10.36, 8.128], [8.407, 6.592, 6.059], [3.147, 2.494, 5.967], [6.897, 6.224, 12.163], [0.49, 5.408, 12.037], [2.041, 4.934, 5.937], [6.105, 4.55, 7.85], [6.341, 0.931, 7.476], [5.32, 10.087, 9.723], [0.314, 2.493, 8.21], [7.405, 8.448, 8.055], [2.057, 10.125, 9.881], [0.814, 1.424, 7.12], [8.409, 8.034, 5.228], [5.873, 8.886, 7.667], [4.913, 5.242, 10.028], [0.693, 5.272, 6.804], [6.782, 9.864, 10.51], [3.919, 0.71, 11.425], [3.574, 0.929, 6.012], [9.287, 2.164, 8.604], [5.009, 2.604, 9.56], [3.861, 0.274, 7.487], [4.098, 7.32, 12.292], [2.281, 0.068, 5.5], [0.677, 9.56, 9.206], [2.666, 7.762, 12.86], [8.014, 5.693, 13.149], [3.212, 3.176, 11.291], [1.19, 6.808, 9.511], [9.065, 1.326, 9.986], [8.487, 6.445, 15.851], [2.432, 0.051, 11.391], [7.872, 6.982, 7.551], [10.147, 10.115, 5.449], [5.003, 0.852, 5.214], [6.626, 9.632, 12.056], [0.209, 8.1, 9.667], [0.218, 3.897, 7.469], [4.54, 2.201, 11.091], [1.492, 1.298, 11.924], [9.927, 5.966, 6.034], [1.153, 6.205, 8.032], [0.459, 5.729, 10.486], [7.592, 0.254, 5.223], [8.416, 10.222, 17.642], [3.555, 4.084, 7.977], [7.556, 0.712, 10.12], [9.551, 5.176, 16.044], [5.661, 2.646, 12.138], [1.617, 2.765, 11.17], [6.264, 4.364, 6.218], [6.08, 4.996, 15.187], [10.032, 0.038, 9.737], [1.015, 3.891, 12.159], [4.898, 4.13, 8.891], [9.278, 2.141, 11.314], [6.743, 2.852, 5.769], [3.355, 4.049, 6.352], [9.496, 5.334, 12.648], [0.94, 9.397, 7.602], [4.732, 4.597, 5.663], [8.635, 9.6, 5.751], [7.382, 8.55, 9.685], [5.023, 9.447, 21.802], [8.77, 5.971, 18.176], [1.911, 3.419, 14.865], [8.653, 2.465, 17.885], [2.0, 9.124, 16.062], [7.792, 0.701, 23.561], [2.494, 9.445, 21.595], [1.252, 2.447, 23.184], [7.791, 7.703, 23.573], [6.922, 5.992, 16.22], [7.791, 4.196, 23.568], [5.348, 4.201, 23.61], [5.006, 0.748, 18.321], [5.348, 7.695, 23.612], [5.027, 2.449, 21.796], [5.914, 5.237, 18.818], [8.641, 4.147, 19.923], [6.439, 7.743, 19.646], [3.338, 4.18, 19.846], [1.255, 7.358, 16.545], [6.497, 2.448, 23.19], [10.27, 9.447, 21.804], [4.623, 4.034, 17.89], [0.563, 2.888, 18.832], [7.584, 2.325, 19.555], [5.35, 0.7, 23.612], [7.743, 5.956, 21.612], [6.495, 9.447, 23.193], [8.293, 6.861, 14.273], [0.746, 5.531, 18.473], [10.148, 0.891, 18.227], [1.246, 5.948, 23.186], [2.303, 2.311, 19.511], [2.298, 9.399, 19.392], [1.191, 7.763, 19.528], [3.908, 7.697, 22.081], [6.491, 5.948, 23.193], [1.164, 0.582, 19.598], [3.447, 2.256, 17.868], [9.156, 7.699, 22.095], [10.788, 1.908, 16.55], [7.741, 9.449, 21.608], [9.754, 4.223, 17.888], [5.026, 5.95, 21.793], [10.604, 4.201, 23.615], [8.964, 0.738, 19.949], [2.545, 7.701, 23.559], [6.41, 0.604, 19.849], [10.272, 5.951, 21.8], [2.475, 6.085, 19.396], [7.509, 9.42, 19.468], [3.67, 0.602, 19.921], [3.912, 4.199, 22.078], [3.657, 7.719, 19.849], [2.793, 8.023, 14.513], [2.498, 2.45, 21.595], [0.608, 9.588, 17.643], [2.545, 4.194, 23.552], [7.469, 6.082, 19.611], [3.913, 0.698, 22.079], [9.159, 4.2, 22.093], [10.605, 0.699, 23.613], [10.274, 2.451, 21.801], [1.25, 9.445, 23.185], [9.005, 7.9, 19.84], [9.162, 0.699, 22.09], [2.545, 0.696, 23.549], [1.639, 0.259, 14.891], [10.304, 7.433, 18.021], [2.495, 5.954, 21.6], [10.602, 7.696, 23.617], [7.747, 2.453, 21.606], [4.974, 4.926, 12.219], [0.891, 1.96, 14.858], [3.327, 9.513, 17.564], [5.149, 7.493, 17.732], [7.968, 0.204, 14.793], [8.902, 7.851, 16.553], [2.482, 5.754, 15.297], [2.211, 9.229, 12.313], [4.867, 5.777, 14.482], [1.528, 6.478, 12.857], [6.043, 9.518, 17.996], [5.838, 2.608, 18.672], [4.697, 7.438, 10.002], [6.022, 7.968, 13.401], [7.732, 1.744, 12.799], [7.109, 10.118, 16.185], [5.434, 3.854, 16.122], [7.222, 4.488, 14.067], [5.909, 0.948, 16.405], [6.182, 8.718, 15.578]]}, "run_times": ["melt and quench of 2 cells with the learned potential PET-MAD, 64 runs (164 atoms): 2,000 to 4,723 s each on 4 vCPUs (AMD EPYC, Intel Xeon).", "r²SCAN relaxation, 128 runs (164 atoms): 108 to 701 s each on 16 vCPUs (AMD EPYC, Intel Xeon).", "HSE06 single point, 4 runs (164 atoms): 412 to 460 s each on 16 vCPUs (AMD EPYC)."]}